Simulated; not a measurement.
{"series": "Layers of SiF*, on the faces of conductors", "what_changes": "the face", "about": "These values are gathered from the members' own records, and the series may have further members that aren't given here. A pair of members is compared in the methods that have both. The methods disagree on it if two put it in opposite orders, each by more than any stated margin, and it's otherwise too close to tell if one is within that margin. Signs are counted likewise. A percentage is null where the mean size is within the margin. Agreement between methods doesn't show that they're right.", "quantities": [{"quantity": "the rise in the mean energy of a copy from a lone one to 5 a nm², with the layer's energy taken as linear between the calculated counts, in eV", "methods_and_checks": ["Plane-wave PAW DFT. rev-vdW-DF2 made the structures and vibrations, from starts that learned potentials proposed, and r²SCAN+rVV10, optB88-vdW and RPBE are single points on those structures. optB88-vdW is close kin to rev-vdW-DF2, so their agreement shows little. RPBE has no dispersion, so it binds large fragments too weakly, to the slab and to each other. A star marks what is adsorbed. Energies are electronic, with no zero-point energy unless they say so. PET-MAD ran with D3 dispersion. Each layer is the lowest that was found with every copy whole and touching the slab, and with no atom of the slab over about 1.8 Å from its site. It has to repeat with the cell, so an order that doesn't fit is missed. Copies may not come within bonding distance, of about 1.25 single bonds, except by metal, Si or B atoms, or as bare P. Nothing here tests a layer against breaking up, or against a compound of the film. Against the 7 densest layers seen in vacuum on Ru and Rh, the mean absolute error was 0.10 of a layer (17% of the mean size) in rev-vdW-DF2, 0.14 (23%) in r²SCAN+rVV10, 0.10 (17%) in optB88-vdW and 0.08 (14%) in RPBE. Ours end where one more molecule binds by under 30 kT, partly at assumed temperatures, and Cl's and Br's were 56% and 31% too dense in rev-vdW-DF2, though slow sticking may limit the measured ones. Against 2 measured falls of binding with coverage on Ru, the mean absolute error was 0.18 eV (41% of the mean size) in rev-vdW-DF2, 0.15 (34%) in r²SCAN+rVV10, 0.18 (40%) in optB88-vdW and 0.07 (16%) in RPBE. So rev-vdW-DF2 met our pass mark (20% in the layers, and 0.2 eV and 50% in the falls). No measured case was of a large ligand, or on Mo or a compound."], "members": [{"member": "C49-TiSi₂(021)", "note": "It includes a rebuilding of the face, and so isn't only the copies' effect on each other.", "rev-vdW-DF2": 0.28, "r²SCAN+rVV10": 0.33, "optB88-vdW": 0.25, "RPBE": 0.32}, {"member": "C54-TiSi₂(111)", "note": "It includes a rebuilding of the face, and so isn't only the copies' effect on each other.", "rev-vdW-DF2": -0.25, "r²SCAN+rVV10": -0.31, "optB88-vdW": -0.3, "RPBE": -0.28}, {"member": "C54-TiSi₂(131)", "rev-vdW-DF2": 0.17, "r²SCAN+rVV10": 0.24, "optB88-vdW": 0.19, "RPBE": 0.16}, {"member": "CoSi(100)", "rev-vdW-DF2": -0.33, "r²SCAN+rVV10": -0.35, "optB88-vdW": -0.33, "RPBE": -0.32}, {"member": "CoSi₂(110)", "rev-vdW-DF2": 0.13, "r²SCAN+rVV10": 0.25, "optB88-vdW": 0.05, "RPBE": 0.21}, {"member": "CoSi₂(111)", "note": "Its own record lists doubts.", "rev-vdW-DF2": -0.02, "r²SCAN+rVV10": 0.16, "optB88-vdW": -0.12, "RPBE": 0.16}, {"member": "CsCl-type RuSi(110)", "note": "Its own record lists doubts.", "rev-vdW-DF2": 0.07, "r²SCAN+rVV10": 0.07, "optB88-vdW": 0.06, "RPBE": 0.07}, {"member": "HfSi(210)", "rev-vdW-DF2": -0.22, "r²SCAN+rVV10": -0.35, "optB88-vdW": -0.15, "RPBE": -0.34}, {"member": "Ir(100)", "rev-vdW-DF2": -0.09, "r²SCAN+rVV10": -0.11, "optB88-vdW": -0.09, "RPBE": -0.05}, {"member": "Ir(111)", "note": "Its own record lists doubts.", "rev-vdW-DF2": 0.15, "r²SCAN+rVV10": 0.14, "optB88-vdW": 0.14, "RPBE": 0.15}, {"member": "Ir(211)", "rev-vdW-DF2": 0.4, "r²SCAN+rVV10": 0.48, "optB88-vdW": 0.35, "RPBE": 0.37}, {"member": "IrSi(011)", "rev-vdW-DF2": -0.18, "r²SCAN+rVV10": -0.22, "optB88-vdW": -0.2, "RPBE": -0.08}, {"member": "MnP-type RhSi(011)", "rev-vdW-DF2": -0.17, "r²SCAN+rVV10": -0.2, "optB88-vdW": -0.18, "RPBE": -0.04}, {"member": "Mo(110)", "rev-vdW-DF2": 0.03, "r²SCAN+rVV10": 0.02, "optB88-vdW": 0.06, "RPBE": 0.09}, {"member": "Mo(111)", "rev-vdW-DF2": -0.02, "r²SCAN+rVV10": 0.0, "optB88-vdW": -0.02, "RPBE": 0.12}, {"member": "Mo(321)", "rev-vdW-DF2": 0.2, "r²SCAN+rVV10": 0.19, "optB88-vdW": 0.2, "RPBE": 0.22}, {"member": "Mo₃Si(110)", "rev-vdW-DF2": 0.01, "r²SCAN+rVV10": -0.01, "optB88-vdW": 0.02, "RPBE": 0.05}, {"member": "Mo₅Si₃(110)", "rev-vdW-DF2": 0.13, "r²SCAN+rVV10": 0.12, "optB88-vdW": 0.13, "RPBE": 0.12}, {"member": "NbSi₂(10-12)", "note": "It includes a rebuilding of the face, and so isn't only the copies' effect on each other.", "rev-vdW-DF2": 0.14, "r²SCAN+rVV10": 0.13, "optB88-vdW": 0.12, "RPBE": 0.18}, {"member": "NiSi(010)", "note": "Its own record lists doubts.", "rev-vdW-DF2": -0.06, "r²SCAN+rVV10": -0.04, "optB88-vdW": -0.06, "RPBE": -0.02}, {"member": "NiSi(111)", "note": "Its own record lists doubts.", "rev-vdW-DF2": 0.45, "r²SCAN+rVV10": 0.57, "optB88-vdW": 0.41, "RPBE": 0.48}, {"member": "NiSi₂(111)", "note": "Its own record lists doubts.", "rev-vdW-DF2": -0.47, "r²SCAN+rVV10": -0.59, "optB88-vdW": -0.49, "RPBE": -0.46}, {"member": "Pt(111)", "note": "It includes a rebuilding of the face, and so isn't only the copies' effect on each other.", "rev-vdW-DF2": 0.21, "r²SCAN+rVV10": 0.17, "optB88-vdW": 0.2, "RPBE": 0.21}, {"member": "PtSi(011)", "note": "Its own record lists doubts.", "rev-vdW-DF2": -0.04, "r²SCAN+rVV10": -0.11, "optB88-vdW": -0.04, "RPBE": -0.05}, {"member": "Rh(100)", "rev-vdW-DF2": -0.09, "r²SCAN+rVV10": -0.09, "optB88-vdW": -0.09, "RPBE": -0.04}, {"member": "Rh(111)", "note": "Its own record lists doubts.", "rev-vdW-DF2": 0.0, "r²SCAN+rVV10": -0.02, "optB88-vdW": 0.01, "RPBE": 0.03}, {"member": "Rh(211)", "note": "Its own record lists doubts.", "rev-vdW-DF2": 0.32, "r²SCAN+rVV10": 0.34, "optB88-vdW": 0.33, "RPBE": 0.35}, {"member": "Ru(0001)", "note": "Its own record lists doubts.", "rev-vdW-DF2": -0.05, "r²SCAN+rVV10": -0.09, "optB88-vdW": -0.03, "RPBE": -0.02}, {"member": "TaSi₂(10-12)", "note": "It includes a rebuilding of the face, and so isn't only the copies' effect on each other.", "rev-vdW-DF2": 0.09, "r²SCAN+rVV10": 0.09, "optB88-vdW": 0.08, "RPBE": 0.09}, {"member": "TiSi(210)", "rev-vdW-DF2": -0.39, "r²SCAN+rVV10": -0.54, "optB88-vdW": -0.33, "RPBE": -0.53}, {"member": "Ti₅Si₃(0001)", "note": "Its own record lists doubts.", "rev-vdW-DF2": -0.09, "r²SCAN+rVV10": -0.16, "optB88-vdW": -0.08, "RPBE": -0.16}, {"member": "W(110)", "note": "Its own record lists doubts.", "rev-vdW-DF2": 0.0, "r²SCAN+rVV10": 0.02, "optB88-vdW": 0.0, "RPBE": 0.06}, {"member": "ZrSi₂(021)", "note": "Its own record lists doubts.", "rev-vdW-DF2": 0.47, "r²SCAN+rVV10": 0.5, "optB88-vdW": 0.42, "RPBE": 0.52}, {"member": "tetragonal WSi₂(112)", "note": "It includes a rebuilding of the face, and so isn't only the copies' effect on each other.", "rev-vdW-DF2": -0.14, "r²SCAN+rVV10": -0.12, "optB88-vdW": -0.11, "RPBE": -0.13}, {"member": "δ-Ni₂Si(100)", "note": "Its own record lists doubts.", "rev-vdW-DF2": -0.14, "r²SCAN+rVV10": -0.3, "optB88-vdW": -0.12, "RPBE": 0.05}], "agreement": {"margin": 0.03, "all methods but RPBE": {"on_each_member's_sign": {"agree": 28, "disagree": 1, "too_close_to_tell": 6}, "on_each_pair's_order": {"agree": 498, "disagree": 23, "too_close_to_tell": 74}}, "all methods": {"on_each_member's_sign": {"agree": 26, "disagree": 2, "too_close_to_tell": 7}, "on_each_pair's_order": {"agree": 469, "disagree": 40, "too_close_to_tell": 86}}, "r²SCAN+rVV10 against rev-vdW-DF2": {"on_each_member's_sign": {"agree": 29, "disagree": 0, "too_close_to_tell": 6}, "on_each_pair's_order": {"agree": 521, "disagree": 9, "too_close_to_tell": 65}, "mean_difference": -0.00829, "mean_absolute_difference_as_percent_of_the_mean_size": 29.8, "mean_absolute_difference_in_changes_between_members_as_percent_of_their_mean_size": 30.9}, "optB88-vdW against rev-vdW-DF2": {"on_each_member's_sign": {"agree": 28, "disagree": 0, "too_close_to_tell": 7}, "on_each_pair's_order": {"agree": 525, "disagree": 3, "too_close_to_tell": 67}, "mean_difference": -0.00629, "mean_absolute_difference_as_percent_of_the_mean_size": 13.3, "mean_absolute_difference_in_changes_between_members_as_percent_of_their_mean_size": 14.2}, "RPBE against rev-vdW-DF2": {"on_each_member's_sign": {"agree": 26, "disagree": 1, "too_close_to_tell": 8}, "on_each_pair's_order": {"agree": 500, "disagree": 16, "too_close_to_tell": 79}, "mean_difference": 0.0283, "mean_absolute_difference_as_percent_of_the_mean_size": 30.5, "mean_absolute_difference_in_changes_between_members_as_percent_of_their_mean_size": 28.8}}}]}